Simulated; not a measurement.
{"title": "The resistivity that CaSi2's own point defects add", "method": "Plane-wave PAW DFT, at 570 eV with a Fermi–Dirac smearing of 0.1 eV. In a small cell of 96 sites, r²SCAN relaxed each defect from one or more shaken starts with no symmetry, and the lowest end was searched for lower electronic and magnetic states in each functional but LAK, which is run without spin, and only where r²SCAN finds no moment. A moment that gains under 0.01 eV is dropped. That form, and up to two within 0.2 eV of it, were then relaxed with their symmetry held in a large cell of 192 sites at the crystal's own lattice, which chose between them. The resistivity is that of a lone defect in the infinite metal, to all orders in the large cell's self-consistent potential (on 3×3×3 k-points), and is averaged over its equivalent sites and orientations. One at.% is one defect for each 100 of the crystal's atoms. PBEsol, RPBE and LAK take the same structure, scaled to their own volume of the crystal. It's the cold, dilute limit, with no phonons, clusters or Kondo effect, and with no spin–orbit coupling unless that is named.", "our tests": "In our r²SCAN tests on about ten symmetric defects in six good metals, a denser mesh or a smearing of 0.04 eV changed the resistivity by at most 2%, and a cell of half the size by at most 4% (or 5% for one very weak scatterer). On 28 impurities' places, about twice as many fresh starts of the same kinds found nothing lower by more than about 0.01 eV, but other kinds of start often did. The functionals' spread is no bound on the error.", "lab check": "This method passed its lab check on elemental metals. The main method differed from the measured residual resistivities of 67 solutes and vacancies, in 12 elemental metals, by 30% on average, where our limit for passing is 35%. The 6 vacancies were off by a factor of 1.6 on average (5 too high), and the 12 solutes in cobalt by a factor of 1.6 on average (11 too low). The worst was a magnetic solute, too low by a factor of 4.9 in r²SCAN, but within a quarter in three other functionals. The main method differed from 6 less certain values, among them Ru's only two, by a factor of 2.3 on average. We found no measurement for Rh, Ir or a compound.", "host": {"formula": "CaSi2", "structure": "space group R-3m", "space group": "R-3m (166)", "a, b and c in r²SCAN, Å": [3.87, 3.87, 30.311]}, "defects": [{"defect": "Ca between the sites", "the added resistivity in the dilute limit, in µΩ·cm per at.%, as a mean over directions": {"r²SCAN": 29.0, "PBEsol": 19.7, "RPBE": 24.2, "LAK": 39.6}, "the methods' range, as % of their mean": 71, "that resistivity along each axis, in r²SCAN": {"a": 24.0, "c": 38.8}, "that resistivity from the small cell, in r²SCAN": {"relaxed": 29.2}, "the relaxed defect, in r²SCAN": {"nearest atoms' distances from it, Å (and those of their sites in the perfect crystal)": ["3 Si at 2.63 (2.42)", "3 Ca at 2.91 (2.54)", "3 Si at 2.98 (2.93)", "1 Si at 3.07 (3.23)"], "largest move of a host atom, Å": 0.37, "swelling of the crystal at a fixed number of sites, Å³, from the stress": 21.3, "Bader charge, e": 1.1, "host atoms' median Bader charges, e": {"Ca": 1.35}}, "search": {"starts": 4, "of which ended in this form": 2, "next lowest ends, in r²SCAN": [{"eV higher, in the small cell": 0.47, "nearest atoms": {"Si": 8, "Ca": 2}, "shortest distance, Å": 2.86}, {"eV higher, in the small cell": 1.57, "nearest atoms": {"Si": 5, "Ca": 3}, "shortest distance, Å": 2.73}]}}, {"defect": "Si between the sites", "the added resistivity in the dilute limit, in µΩ·cm per at.%, as a mean over directions": {"r²SCAN": 23.1, "PBEsol": 21.9, "RPBE": 19.1, "LAK": 25.9}, "the methods' range, as % of their mean": 30, "that resistivity along each axis, in r²SCAN": {"a": 21.7, "c": 25.9}, "that resistivity from the small cell, in r²SCAN": {"relaxed": 22.9}, "the relaxed defect, in r²SCAN": {"nearest atoms' distances from it, Å (and those of their sites in the perfect crystal)": ["6 Si at 2.44 (2.28)"], "largest move of a host atom, Å": 0.16, "swelling of the crystal at a fixed number of sites, Å³, from the stress": 10.6, "Bader charge, e": -0.46, "host atoms' median Bader charges, e": {"Ca": 1.35}}, "search": {"starts": 4, "of which ended in this form": 2, "next lowest ends, in r²SCAN": [{"eV higher, in the small cell": 1.25, "nearest atoms": {"Si": 4, "Ca": 3}, "shortest distance, Å": 2.37}, {"eV higher, in the small cell": 2.06, "nearest atoms": {"Si": 6, "Ca": 2}, "shortest distance, Å": 2.36}]}}, {"defect": "a vacancy on the Ca site", "the added resistivity in the dilute limit, in µΩ·cm per at.%, as a mean over directions": {"r²SCAN": 39.7, "PBEsol": 31.1, "RPBE": 34.2, "LAK": 47.9}, "the methods' range, as % of their mean": 44, "that resistivity along each axis, in r²SCAN": {"a": 36.2, "c": 46.6}, "that resistivity from the small cell, in r²SCAN": {"relaxed": 44.2, "with the host's atoms left on their sites": 50.3}, "the relaxed defect, in r²SCAN": {"nearest atoms' distances from the empty site, Å (and those of their sites in the perfect crystal)": ["3 Si at 2.96 (3.01)", "1 Si at 3.03 (3.10)", "3 Si at 3.10 (3.10)", "3 Si at 3.62 (3.61)"], "largest move of a host atom, Å": 0.08, "swelling of the crystal at a fixed number of sites, Å³, from the stress": -2.7}, "search": {"starts": 1}}, {"defect": "a vacancy on the Si site 6c (number 1)", "the added resistivity in the dilute limit, in µΩ·cm per at.%, as a mean over directions": {"r²SCAN": 88.1, "PBEsol": 66.5, "RPBE": 83.0, "LAK": 112.0}, "the methods' range, as % of their mean": 52, "that resistivity along each axis, in r²SCAN": {"a": 67.6, "c": 129.0}, "that resistivity from the small cell, in r²SCAN": {"relaxed": 99.6, "with the host's atoms left on their sites": 104.0}, "the relaxed defect, in r²SCAN": {"nearest atoms' distances from the empty site, Å (and those of their sites in the perfect crystal)": ["3 Si at 2.10 (2.38)"], "largest move of a host atom, Å": 0.32, "swelling of the crystal at a fixed number of sites, Å³, from the stress": -9.8}, "search": {"starts": 1}}, {"defect": "a vacancy on the Si site 6c (number 2)", "the added resistivity in the dilute limit, in µΩ·cm per at.%, as a mean over directions": {"r²SCAN": 50.5, "PBEsol": 42.1, "RPBE": 46.3, "LAK": 65.9}, "the methods' range, as % of their mean": 46, "that resistivity along each axis, in r²SCAN": {"a": 41.0, "c": 69.6}, "that resistivity from the small cell, in r²SCAN": {"relaxed": 54.3, "with the host's atoms left on their sites": 66.1}, "the relaxed defect, in r²SCAN": {"nearest atoms' distances from the empty site, Å (and those of their sites in the perfect crystal)": ["3 Si at 2.48 (2.43)", "1 Ca at 2.85 (3.10)"], "largest move of a host atom, Å": 0.25, "swelling of the crystal at a fixed number of sites, Å³, from the stress": 3.7}, "search": {"starts": 1}, "doubts": ["Some of these results are doubtful; see the notes after them."], "notes_on_the_results": {"doubts": ["In r²SCAN, RPBE and LAK the program warns that the defect's disturbance fills the supercell."]}}, {"defect": "Ca bound to a vacancy on the Si site 6c (number 1)", "the added resistivity in the dilute limit, in µΩ·cm per at.%, as a mean over directions": {"r²SCAN": 104.0, "PBEsol": 77.6, "RPBE": 99.0, "LAK": 128.0}, "the methods' range, as % of their mean": 49, "that resistivity along each axis, in r²SCAN": {"a": 55.5, "c": 200.0}, "that resistivity from the small cell, in r²SCAN": {"relaxed": 92.9, "with the host's atoms left on their sites": 135.0}, "the relaxed defect, in r²SCAN": {"nearest atoms' distances from it, Å (and those of their sites in the perfect crystal)": ["1 Si at 2.66 (1.98)", "2 Si at 2.85 (2.96)", "2 Ca at 2.96 (2.51)", "2 Si at 3.17 (3.30)"], "largest move of a host atom, Å": 0.7, "distance from the site's middle, Å": 0.87, "swelling of the crystal at a fixed number of sites, Å³, from the stress": 18.1, "Bader charge, e": 1.14, "host atoms' median Bader charges, e": {"Ca": 1.35}}, "search": {"starts": 1}, "doubts": ["Some of these results are doubtful; see the notes after them."], "notes_on_the_results": {"doubts": ["A host atom has moved 0.70 Å from its site, so the name says only how the defect began, and the method is less reliable for it."]}}, {"defect": "Ca on the Si site 6c (number 2)", "the added resistivity in the dilute limit, in µΩ·cm per at.%, as a mean over directions": {"r²SCAN": 54.3, "PBEsol": 40.5, "RPBE": 51.5, "LAK": 73.6}, "the methods' range, as % of their mean": 60, "that resistivity along each axis, in r²SCAN": {"a": 21.0, "c": 121.0}, "that resistivity from the small cell, in r²SCAN": {"relaxed": 40.2, "with the host's atoms left on their sites": 51.3}, "the relaxed defect, in r²SCAN": {"nearest atoms' distances from it, Å (and those of their sites in the perfect crystal)": ["3 Si at 2.80 (2.59)", "3 Ca at 3.19 (2.86)", "1 Ca at 3.35 (3.46)"], "largest move of a host atom, Å": 0.36, "distance from the site's middle, Å": 0.36, "swelling of the crystal at a fixed number of sites, Å³, from the stress": 21.3, "Bader charge, e": 1.17, "host atoms' median Bader charges, e": {"Ca": 1.35}}, "search": {"starts": 1}, "doubts": ["Some of these results are doubtful; see the notes after them."], "notes_on_the_results": {"doubts": ["The small cell's value is 26% lower, so the large one's may not have converged.", "In r²SCAN, PBEsol, RPBE and LAK the program warns that the defect's disturbance fills the supercell."]}}, {"defect": "Si bound to a vacancy on the Ca site", "the added resistivity in the dilute limit, in µΩ·cm per at.%, as a mean over directions": {"r²SCAN": 26.5, "PBEsol": 23.2, "RPBE": 22.6, "LAK": 30.0}, "the methods' range, as % of their mean": 29, "that resistivity along each axis, in r²SCAN": {"a": 15.4, "c": 48.8}, "that resistivity from the small cell, in r²SCAN": {"relaxed": 21.4, "with the host's atoms left on their sites": 17.5}, "the relaxed defect, in r²SCAN": {"nearest atoms' distances from it, Å (and those of their sites in the perfect crystal)": ["1 Si at 2.56 (2.41)", "3 Si at 2.66 (2.67)"], "largest move of a host atom, Å": 0.15, "distance from the site's middle, Å": 0.69, "swelling of the crystal at a fixed number of sites, Å³, from the stress": -6.9, "Bader charge, e": 0.07, "host atoms' median Bader charges, e": {"Ca": 1.35}}, "search": {"starts": 1}, "doubts": ["Some of these results are doubtful; see the notes after them."], "notes_on_the_results": {"doubts": ["The small cell's value is 19% lower, so the large one's may not have converged."]}}], "off its composition": {"about": "The host's chemical potentials are those of dilute vacancies and antisites (and of any self-interstitials that were calculated) at a low temperature. An excess is held by the commonest of them, as long as that has under 2% of its sites at 400 °C. Near that limit, or near a switch, several defects share it. In our tests the given value was then up to 45% off at that limit, and up to severalfold or more at a switch. No second phase is allowed for, so a real compound may not get that far off its composition.", "energies of formation at the exact composition, eV": {"Ca between the sites": {"r²SCAN": 4.09, "PBEsol": 3.68, "RPBE": 3.83}, "Si between the sites": {"r²SCAN": 2.43, "PBEsol": 1.73, "RPBE": 2.09}, "a vacancy on the Ca site": {"r²SCAN": 0.94, "PBEsol": 0.98, "RPBE": 0.75}, "a vacancy on the Si site 6c (number 1)": {"r²SCAN": 0.94, "PBEsol": 0.98, "RPBE": 0.75}, "a vacancy on the Si site 6c (number 2)": {"r²SCAN": 2.76, "PBEsol": 2.78, "RPBE": 2.39}, "Ca bound to a vacancy on the Si site 6c (number 1)": {"r²SCAN": 4.14, "PBEsol": 4.09, "RPBE": 3.74}, "Ca on the Si site 6c (number 2)": {"r²SCAN": 4.25, "PBEsol": 4.24, "RPBE": 3.81}, "Si bound to a vacancy on the Ca site": {"r²SCAN": 1.89, "PBEsol": 1.27, "RPBE": 1.61}}, "an excess of Ca": {"is held by": {"r²SCAN": "a vacancy on the Si site 6c (number 1)", "PBEsol": "a vacancy on the Si site 6c (number 1)", "RPBE": "a vacancy on the Si site 6c (number 1)"}, "added resistivity in the dilute limit, µΩ·cm for each at.% more Ca": {"r²SCAN": 264.0, "PBEsol": 200.0, "RPBE": 249.0}}, "the switch for Si": "As the excess grows another defect takes it over, unless a second phase forms first. In equilibrium at 400 °C, with no vibrations, the fraction of their sites that each has at that switch is about 1e-03 in PBEsol. In r²SCAN and RPBE there's none while they're dilute.", "an excess of Si, below the switch": {"is held by": {"r²SCAN": "a vacancy on the Ca site", "PBEsol": "a vacancy on the Ca site", "RPBE": "a vacancy on the Ca site"}, "added resistivity in the dilute limit, µΩ·cm for each at.% more Si": {"r²SCAN": 59.5, "PBEsol": 46.6, "RPBE": 51.3}}, "an excess of Si, above the switch": {"is held by": {"r²SCAN": "a vacancy on the Ca site", "PBEsol": "Si bound to a vacancy on the Ca site", "RPBE": "a vacancy on the Ca site"}, "added resistivity in the dilute limit, µΩ·cm for each at.% more Si": {"r²SCAN": 59.5, "PBEsol": 23.2, "RPBE": 51.3}}}, "series": ["The resistivity of compounds for wiring that are off their composition", "The resistivity of self-interstitials in conductors for wiring", "The resistivity of vacancies in conductors for wiring", "The resistivity of antisites in conductors for wiring"], "structures, in r²SCAN": {"crystal": {"primitive vectors, Å": [[-1.9348, 3.3512, 0.0], [1.9348, 3.3512, 0.0], [0.0, 2.2341, -10.1035]], "atoms, Å": ["Ca 0 6.7024 -2.4266", "Ca 0 2.2341 -7.677", "Si 0 4.4683 -0.4047", "Si 0 4.4683 -9.6988", "Si 0 2.2341 -4.5754", "Si 0 6.7024 -5.5281"], "supercell, in primitive vectors": [[0, 4, 0], [-4, 0, 0], [-2, -2, 2]]}, "Ca between the sites": {"place in the crystal, Å": [0.0, 4.468, -6.47], "nearest atoms, from there": ["Ca 0 0 0", "Si 2.099 -1.212 1.021", "Si 0 2.423 1.021", "Si -2.099 -1.212 1.021", "Ca -2.236 1.291 -1.336", "Ca 0 -2.582 -1.336", "Ca 2.236 1.291 -1.336", "Si -1.986 1.147 1.9", "Si 0 -2.293 1.9", "Si 1.986 1.147 1.9", "Si 0 0 -3.073", "Si -1.918 -1.107 -3.993", "Si 0 2.214 -3.993", "Si 1.918 -1.107 -3.993", "Si -3.917 2.262 0.947", "Si 3.917 2.262 0.947", "Si 0 -4.523 0.947", "Ca 1.941 -1.121 4.072", "Ca 0 2.241 4.072", "Ca -1.941 -1.121 4.072", "Ca 0 4.491 -1.239", "Ca -3.889 -2.246 -1.239", "Ca 3.889 -2.246 -1.239", "Si 0 4.585 1.945", "Si -3.971 -2.293 1.945", "Si 3.971 -2.293 1.945"]}, "Si between the sites": {"place in the crystal, Å": [0.0, 4.468, -5.052], "nearest atoms, from there": ["Si 0 0 0", "Si -2.066 1.193 0.52", "Si 2.066 -1.193 -0.52", "Si 0 -2.386 0.52", "Si 0 2.386 -0.52", "Si 2.066 1.193 0.52", "Si -2.066 -1.193 -0.52", "Ca -1.878 1.084 -2.567", "Ca 1.878 -1.084 2.567", "Ca 0 2.168 2.567", "Ca 0 -2.168 -2.567", "Ca 1.878 1.084 -2.567", "Ca -1.878 -1.084 2.567", "Si 0 4.558 0.521", "Si -3.947 -2.279 0.521", "Si -3.947 2.279 -0.521", "Si 3.947 -2.279 0.521", "Si 3.947 2.279 -0.521", "Si 0 -4.558 -0.521", "Si 0 0 4.671", "Si 0 0 -4.671", "Ca 0 4.511 -2.642", "Ca -3.907 2.256 2.642", "Ca -3.907 -2.256 -2.642", "Ca 3.907 2.256 2.642", "Ca 3.907 -2.256 -2.642", "Ca 0 -4.511 2.642"]}, "a vacancy on the Ca site": {"place in the crystal, Å": [0.0, 6.702, -2.427], "nearest atoms, from there": ["Si -1.901 1.097 1.99", "Si 0 -2.195 1.99", "Si 1.901 1.097 1.99", "Si 0 0 -3.031", "Si -1.94 -1.12 -2.148", "Si 0 2.24 -2.148", "Si 1.94 -1.12 -2.148", "Si 1.931 -1.115 2.852", "Si 0 2.229 2.852", "Si -1.931 -1.115 2.852", "Ca -1.892 3.287 -0.016", "Ca -3.793 -0.005 -0.016", "Ca 1.901 -3.282 -0.016", "Ca 3.793 -0.005 -0.016", "Ca 1.892 3.287 -0.016", "Ca -1.901 -3.282 -0.016", "Ca 0 0 4.861", "Si 0 4.461 2.03", "Si -3.864 -2.231 2.03", "Si 3.864 -2.231 2.03", "Si -3.864 2.231 -2.166", "Si 0 -4.462 -2.166", "Si 3.864 2.231 -2.166"]}, "a vacancy on the Si site 6c (number 1)": {"place in the crystal, Å": [0.0, 4.468, -0.405], "nearest atoms, from there": ["Si 1.748 1.009 0.568", "Si 0 -2.019 0.568", "Si -1.748 1.009 0.568", "Ca 1.915 -1.106 -1.905", "Ca 0 2.211 -1.905", "Ca -1.915 -1.106 -1.905", "Ca 1.916 -1.106 2.75", "Ca 0 2.212 2.75", "Ca -1.916 -1.106 2.75", "Si -1.964 3.321 0.056", "Si -3.858 0.041 0.056", "Si 1.894 -3.361 0.056", "Si 3.858 0.041 0.056", "Si 1.964 3.321 0.056", "Si -1.894 -3.361 0.056", "Si 3.865 -2.231 0.789", "Si 0 4.463 0.789", "Si -3.865 -2.231 0.789", "Si -1.919 1.108 -4.134", "Si 0 -2.216 -4.134", "Si 1.919 1.108 -4.134", "Ca -3.833 2.213 -1.986", "Ca 3.833 2.213 -1.986", "Ca 0 -4.426 -1.986", "Si 0 0 4.952"]}, "a vacancy on the Si site 6c (number 2)": {"place in the crystal, Å": [0.0, 2.234, -4.575], "nearest atoms, from there": ["Si 1.988 1.148 -0.926", "Si 0 -2.296 -0.926", "Si -1.988 1.148 -0.926", "Ca 0 0 -2.847", "Ca 1.995 1.152 2.106", "Ca 0 -2.304 2.106", "Ca -1.995 1.152 2.106", "Si -1.956 3.351 -0.005", "Si -3.88 0.019 -0.005", "Si 1.924 -3.369 -0.005", "Si 3.88 0.019 -0.005", "Si 1.956 3.351 -0.005", "Si -1.924 -3.369 -0.005", "Si 3.861 -2.229 -0.941", "Si 0 4.458 -0.941", "Si -3.861 -2.229 -0.941", "Si 1.919 -1.108 4.122", "Si 0 2.216 4.122", "Si -1.919 -1.108 4.122", "Ca -1.949 3.34 -3.072", "Ca -3.867 0.018 -3.072", "Ca 1.918 -3.358 -3.072", "Ca 3.867 0.018 -3.072", "Ca 1.949 3.34 -3.072", "Ca -1.918 -3.358 -3.072"]}, "Ca bound to a vacancy on the Si site 6c (number 1)": {"place in the crystal, Å": [0.0, 4.468, -0.405], "nearest atoms, from there": ["Ca 0.628 0.363 -0.472", "Si 0.025 -2.199 0.614", "Si -1.892 1.121 0.614", "Si 2.27 1.31 1.39", "Ca -2.008 -1.159 -2.001", "Ca 2.144 -1.508 -2.194", "Ca -0.234 2.611 -2.194", "Ca -1.894 -1.094 2.742", "Ca 1.943 -1.137 2.841", "Ca -0.013 2.252 2.841", "Si 3.731 -0.007 0.055", "Si 1.86 3.235 0.055", "Si -3.894 0.021 0.007", "Si -1.929 -3.383 0.007", "Si -2.027 3.396 0.012", "Si 1.927 -3.454 0.012", "Si 3.845 -2.273 0.782", "Si -0.046 4.466 0.782", "Si -3.867 -2.233 0.787", "Si 1.823 1.052 -4.081", "Si -1.943 1.113 -4.178", "Si -0.008 -2.24 -4.178", "Ca 3.827 2.21 -1.988", "Ca -3.895 2.218 -2.013", "Ca -0.027 -4.482 -2.013", "Si 0.006 0.003 4.973"]}, "Ca on the Si site 6c (number 2)": {"place in the crystal, Å": [0.0, 2.234, -4.575], "nearest atoms, from there": ["Ca 0 0 0.356", "Si 2.113 1.22 -1.019", "Si 0 -2.44 -1.019", "Si -2.113 1.22 -1.019", "Ca 0 0 -2.989", "Ca 2.239 1.293 2.217", "Ca 0 -2.585 2.217", "Ca -2.239 1.293 2.217", "Si -1.971 3.377 -0.008", "Si -3.91 0.018 -0.008", "Si 1.939 -3.395 -0.008", "Si 3.91 0.018 -0.008", "Si 1.971 3.377 -0.008", "Si -1.939 -3.395 -0.008", "Si 3.865 -2.231 -0.944", "Si 0 4.463 -0.944", "Si -3.865 -2.231 -0.944", "Si 1.883 -1.087 4.071", "Si 0 2.174 4.071", "Si -1.883 -1.087 4.071", "Ca 3.86 -2.228 2.125", "Ca 0 4.457 2.125", "Ca -3.86 -2.228 2.125"]}, "Si bound to a vacancy on the Ca site": {"place in the crystal, Å": [0.0, 6.702, -2.427], "nearest atoms, from there": ["Si 0 0 -0.689", "Si -1.888 1.09 1.958", "Si 0 -2.18 1.958", "Si 1.888 1.09 1.958", "Si -1.897 -1.095 -2.198", "Si 0 2.19 -2.198", "Si 1.897 -1.095 -2.198", "Si 0 0 -3.251", "Si 1.929 -1.114 2.829", "Si 0 2.228 2.829", "Si -1.929 -1.114 2.829", "Ca -1.921 3.307 0.005", "Ca -3.824 0.01 0.005", "Ca 1.903 -3.317 0.005", "Ca 3.824 0.01 0.005", "Ca 1.921 3.307 0.005", "Ca -1.903 -3.317 0.005", "Ca 0 0 4.855", "Si 0 4.462 2.015", "Si -3.864 -2.231 2.015", "Si 3.864 -2.231 2.015", "Si -1.943 3.345 -3.102", "Si -3.868 0.01 -3.102", "Si 1.925 -3.355 -3.102", "Si 3.868 0.01 -3.102", "Si 1.943 3.345 -3.102", "Si -1.925 -3.355 -3.102"]}}, "run_times": ["r²SCAN relaxation of the perfect crystal (6 atoms): 43 s on 8 vCPUs (AMD EPYC).", "r²SCAN relaxations from several starts, without symmetry, in the DFT code, 8 runs (95 to 97 atoms): 319 to 1,287 s each on 16 vCPUs (AMD EPYC, Intel Xeon).", "r²SCAN search for lower electronic states in the DFT code, 8 runs (95 to 97 atoms): 189 to 605 s each on 16 vCPUs (AMD EPYC).", "PBEsol stresses of the perfect crystal, for its volume, in the DFT code (6 atoms): 75 s on 8 vCPUs (AMD EPYC).", "PBEsol search for lower electronic states in the DFT code, 8 runs (95 to 97 atoms): 155 to 328 s each on 16 vCPUs (AMD EPYC).", "RPBE stresses of the perfect crystal, for its volume, in the DFT code (6 atoms): 72 s on 8 vCPUs (AMD EPYC).", "RPBE search for lower electronic states in the DFT code, 8 runs (95 to 97 atoms): 132 to 296 s each on 16 vCPUs (AMD EPYC).", "r²SCAN relaxation, 8 runs (191 to 193 atoms): 155 to 555 s each on 16 vCPUs (AMD EPYC).", "r²SCAN residual resistivity in the DFT code, 22 runs (95 to 193 atoms): 138 to 794 s each on 16 vCPUs (AMD EPYC, Intel Xeon).", "PBEsol residual resistivity in the DFT code, 8 runs (191 to 193 atoms): 254 to 438 s each on 16 vCPUs (AMD EPYC).", "RPBE residual resistivity in the DFT code, 8 runs (191 to 193 atoms): 275 to 757 s each on 16 vCPUs (AMD EPYC).", "LAK stresses of the perfect crystal, for its volume, in the DFT code (6 atoms): 51 s on 8 vCPUs (AMD EPYC).", "LAK residual resistivity in the DFT code, 8 runs (191 to 193 atoms): 404 to 852 s each on 16 vCPUs (AMD EPYC).", "r²SCAN single point on the perfect supercell in the DFT code, 2 runs (96 to 192 atoms): 27 to 42 s each on 16 vCPUs (AMD EPYC).", "PBEsol single point on the perfect supercell in the DFT code (192 atoms): 38 s on 16 vCPUs (AMD EPYC).", "RPBE single point on the perfect supercell in the DFT code (192 atoms): 34 s on 16 vCPUs (AMD EPYC).", "r²SCAN stresses of the perfect crystal, for its volume, in the DFT code (6 atoms): 91 s on 8 vCPUs (AMD EPYC)."]}